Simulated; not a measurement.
{"formula": "Ce(IO3)2F2", "space_group": "Pna2_1", "property": "band gap under pressure", "method": {"name": "r²SCAN, from cells of slightly less and more volume with the shape and atoms relaxed, at 0 K", "program": "dft", "known_error": "In our tests of r²SCAN on nine mostly stiff crystals without moments, the gap's dE/d ln V was on average 1.0 eV from the measured one and its dE/dP 7 meV per GPa, though a soft crystal's error per GPa can be many times that."}, "notes": ["The slopes leave out spin–orbit coupling, which can change them.", "The remaining notes are on the crystal's structure and ground state.", "The gap in r²SCAN is typically 20 to 30% too narrow, by our tests.", "With spin–orbit coupling a gap in r²SCAN is usually too narrow, so it needn't be nearer the real one than the gap without."], "caution": "The crystal's structure or ground state is in some doubt; see the notes after the results.", "structure": {"cell": {"a": 8.132, "b": 6.918, "c": 11.896}, "sites": [["Ce", "4a", 0.1816, 0.1197, 0], ["I", "4a", 0.085, 0.6256, 0.1427], ["I", "4a", 0.2017, 0.1616, 0.3277], ["O", "4a", -0.0016, 0.9393, 0.8511], ["O", "4a", 0.0486, 0.8711, 0.0912], ["O", "4a", 0.1269, 0.4534, 0.6398], ["O", "4a", 0.1584, 0.2627, 0.1879], ["O", "4a", 0.169, 0.5208, 0.0163], ["O", "4a", 0.1702, 0.3878, 0.403], ["F", "4a", 0.0717, 0.7662, 0.507], ["F", "4a", 0.1997, 0.2631, 0.8424]], "relaxed_in": "r²SCAN", "starting_structure": "a measured one from the Crystallography Open Database"}, "values": {"gap_slope_with_pressure_meV_per_GPa": 30.1, "gap_slope_with_log_volume_eV": -1.39, "least_direct_gap_slope_with_log_volume_eV": -1.39, "hydrostatic_bulk_modulus_GPa": 46.1}, "ground_state": {"method": "r²SCAN", "program": "dft", "energy_above_hull_meV_per_atom": 0, "band_gap_eV": 1.59, "band_gap_with_spin_orbit_eV": 1.46, "magnetic_order": "none"}, "notes_on_the_results": {"notes": ["With 2% less and more volume (steps of 0.02 in ln V), and the shape and atoms relaxed, the pressure changes by +0.98 and −0.86 GPa, which is a bulk modulus of 46.1 GPa. Each 1% of volume changes a by 0.44%, b by 0.11% and c by 0.45%.", "The r²SCAN gap changes by +30 meV when squeezed and by −25 meV when stretched, so dE/d ln V is −1.39 eV and dE/dP is 30.1 meV per GPa.", "The least direct gap changes by +29 meV when squeezed and by −27 meV when stretched, so its dE/d ln V is −1.39 eV and its dE/dP is 30.1 meV per GPa.", "The remaining notes are on the crystal's structure and ground state.", "The ground state's band edges weren't searched for again with spin–orbit coupling, so its gap with that may be too wide."]}, "run_times": {"this_property": ["r²SCAN relaxation in a fixed cell, 8 runs (44 atoms, 72 k-points): from 55 s (5 steps) to 4.1 min (7 steps) on 16 vCPUs, summing to 25 min.", "r²SCAN single point with band energies, 3 runs (44 atoms, 18 k-points): from 18 s (bands at 34 k-points) to 67 s (bands at 35 k-points) on 16 vCPUs, summing to 2.1 min.", "Together these used 7.1 vCPU-hours."]}}